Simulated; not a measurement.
{"formula": "VMn6Ga3", "space_group": "P2_1/m", "property": "Bader charges", "method": {"name": "r²SCAN, with Bader's analysis of the density", "program": "our DFT code", "known_error": "In our tests on over 100 crystals, our DFT code's and VASP's mean charges of an element differed by 0.01 e in the median, and by about 0.3 e at most, in perchlorates, where our DFT code's match a calculation with all the electrons."}, "notes": ["Sites are numbered by element in the order of the structure's list, and are given only where an element's atoms differ by 0.05 e or more.", "A Bader charge is not an oxidation state: in a salt it's usually smaller, and in an alloy it also counts how the atoms share the space.", "Our own script averages the atoms' charges, and gives any maximum of the density on a bond between two like atoms of a non-metal or metalloid to those atoms.", "Electrons between the atoms, as in an electride, count as an atom's unless the density has a maximum there.", "The remaining notes are on the crystal's structure and ground state.", "r²SCAN can give a metal moments that are too large, or that the real one lacks, and can choose the wrong order.", "r²SCAN's large moments on Mn made several metals' volumes over 5% too large in our tests."], "values": {"mean_charges_e": {"V": 0.57, "Mn": 0.17, "Ga": -0.52}, "charges_of_unlike_sites_e": {"Mn1": 0.04, "Mn2": 0.18, "Mn3": 0.36, "Mn4": 0.04, "Mn5": 0.25, "Mn6": 0.14, "Ga1": -0.56, "Ga2": -0.51, "Ga3": -0.5}, "mean_basin_volumes_Å3": {"V": 12.2, "Mn": 13.6, "Ga": 16.8}}, "structure": {"cell": {"a": 7.355, "b": 4.419, "c": 9.349, "beta": 108.7}, "sites": [["V", "2e", 0.0496, 0.25, 0.4013], ["Mn", "2e", 0.1424, 0.25, 0.7005], ["Mn", "2e", 0.3456, 0.25, 0.3077], ["Mn", "2e", 0.5444, 0.25, 0.9093], ["Mn", "2e", 0.7554, 0.25, 0.5081], ["Mn", "2e", 0.849, 0.25, 0.8044], ["Mn", "2e", 0.9425, 0.25, 0.1105], ["Ga", "2e", 0.2344, 0.25, 0.0111], ["Ga", "2e", 0.4467, 0.25, 0.6043], ["Ga", "2e", 0.6533, 0.25, 0.2116]], "relaxed_in": "r²SCAN", "starting_structure": "a calculated one from the Alexandria database"}, "ground_state": {"method": "r²SCAN", "program": "our DFT code", "energy_above_hull_meV_per_atom": 47, "magnetic_order": "ferrimagnetic"}, "run_times": {"this_property": ["Our DFT code, r²SCAN single point with Bader charges (20 atoms, 336 k-points, spin-polarised): 3.6 min on 16 vCPUs (Intel Xeon)."]}}